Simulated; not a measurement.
{"formula": "Na4LaNp3Se8", "space_group": "R-3m", "property": "electric field gradients and quadrupole couplings", "method": {"name": "r²SCAN+rVV10", "program": "dft", "known_error": "In our tests on 74 crystals, none a known magnet or with a U, 83 quadrupole couplings lay typically 10% from the measured ones, but small ones can be far off, and in four salts with nearly degenerate d orbitals Fe's Mössbauer splittings were mostly 1.6 to 3 times too large."}, "notes": ["The gradients are for atoms at rest. Vzz is the tensor's principal value of largest size. A coupling is the size of eQVzz/h, for the isotope's tabulated quadrupole moment Q (Stone, IAEA, INDC(NDS)-0833, 2021). A site's number counts its element's sites in the structure's order.", "Spin–orbit coupling is left out, which can move the gradients at and beside Np. In our tests it moved some heavy elements' by next to nothing, and Bi's in Bi₂Se₃ by over half.", "The gradients are those of the magnetic state, whose order, uneven filling of the orbitals or slight distortion can give a site a gradient or an asymmetry that the structure's symmetry forbids. Where it makes a site's atoms differ, the largest is given. An NQR line leaves out the hyperfine field of that order, which would split it.", "The remaining notes are on the crystal's structure and ground state.", "A partly filled 5f shell has several states in r²SCAN, and a calculation can end in one that is up to 0.1 eV per atom above the lowest, with another gap and another ranking of the magnetic orders.", "The ground state's moments on neptunium are the spins alone, without the orbital moments that spin–orbit coupling brings. The real moments on neptunium, and their order, may be quite different, or they may vanish.", "r²SCAN puts the filled 5f levels of neptunium too high and the empty ones too low, so the real gap may be much wider than r²SCAN's.", "The ground state's two gaps alone don't show whether spin–orbit coupling has inverted the bands.", "With spin–orbit coupling a gap in r²SCAN+rVV10 is usually too narrow, unless the bands are inverted, so it needn't be nearer the real one than the gap without.", "r²SCAN+rVV10 can choose the wrong magnetic order, or give one to a crystal that really has none."], "caution": "The crystal's structure or ground state is in some doubt; see the notes after the results.", "structure": {"cell": {"a": 8.541, "c": 20.499}, "sites": [["Na", "3a", 0, 0, 0], ["Na", "9e", 0.5, 0, 0], ["La", "3b", 0, 0, 0.5], ["Np", "9d", 0.5, 0, 0.5], ["Se", "6c", 0, 0, 0.2455], ["Se", "18h", 0.1644, 0.8356, 0.0866]], "relaxed_in": "r²SCAN+rVV10", "starting_structure": "a calculated one from the Alexandria database"}, "values": {"sites": {"Na1": {"Vzz_1e21_V_per_m2": -0.013, "asymmetry": 0.0, "Vzz_axis": "along c", "isotope": "23Na", "quadrupole_coupling_size_MHz": 0.033, "highest_NQR_line_MHz": 0.017}, "Na2": {"Vzz_1e21_V_per_m2": 0.028, "asymmetry": 0.39, "Vzz_axis": "at 45° to its shortest bond (to Se)", "isotope": "23Na", "quadrupole_coupling_size_MHz": 0.069, "highest_NQR_line_MHz": 0.036}, "La": {"Vzz_1e21_V_per_m2": 3.31, "asymmetry": 0.0, "isotope": "139La", "quadrupole_coupling_size_MHz": 16.5, "highest_NQR_line_MHz": 3.53}, "Np": {"Vzz_1e21_V_per_m2": null}, "Se1": {"Vzz_1e21_V_per_m2": 0.13, "asymmetry": 0.0}, "Se2": {"Vzz_1e21_V_per_m2": -1.67, "asymmetry": 0.24}}}, "ground_state": {"method": "r²SCAN+rVV10", "program": "dft", "energy_above_hull_meV_per_atom": 0, "magnetic_order": "ferromagnetic", "kind_of_order_is_decided_in_this_method": false}, "notes_on_the_results": {"notes": ["In 10²¹ V/m², Vzz comes out as +9.55 (asymmetry 0.02) at Np. That isn't given as a value, since the f shell may be partly filled, and this calculation can't be relied on for which of its orbitals are filled.", "The remaining notes are on the crystal's structure and ground state.", "The magnetic order is undecided, since the lowest states are too close to rank with confidence.", "The gap depends on the order: in r²SCAN+rVV10 and on the same k-points, another state, with opposed spins and no net moment, has a gap that is 0.16 eV wider."]}, "run_times": {"this_property": ["r²SCAN+rVV10 single point with electric field gradients (16 atoms, 98 k-points, spin-polarised): 3.5 min on 16 vCPUs (Intel Xeon)."]}}